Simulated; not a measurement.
{"material": "amorphous SiO₂/largely crystalline HfO₂ with an oxide layer of 75% Ta and 25% Mg", "family": "dipole layers between amorphous silica and largely crystalline hafnia", "design": {"dopant": "Mg", "codopant": "Ta", "share": 75}, "added_cations_1e14_per_cm2": {"Mg": 1.81, "Ta": 5.44}, "method": "Learned potentials made this structure. NEP89 quenched the two films, and PET-MAD relaxed them, and then, with every mass set to 25 u, melted the middle of the stack at 5000 K, held it at 3200 K for 4.5 ps, cooled it to 1400 K in 9 ps and then to 100 K, and relaxed it. r²SCAN at 500 eV (PAW, Γ point, dipole correction) then relaxed it for up to 12 steps, towards 0.12 eV/Å. Atoms tagged 0 stayed where the potentials put them, and those tagged 2 moved as one body. The undoped stacks' and crystalline oxides' values were calculated beforehand in the DFT code, with the same PAW files. A threshold shift is the vacuum step of a blank, which is the same stack with a layer of HfO₂, less this stack's.", "check_against_measurements": "This method missed its check: for six elements, differences between mean shifts were 0.32 V off, where 0.25 was allowed and predicting no change gives 0.44. That supports a large change's direction, and not its size. The other quantities are unchecked.", "limits": "There is no silicon channel, gate metal or fixed charge, and the layer was put at the interface by hand. The potentials have no explicit long-range electrostatics. PET-MAD's energies favour large dipoles more than r²SCAN's do, so it probably exaggerates differences between layers. The slab's free faces can set its gap. The melt's height is fixed by an assumed volume for each oxide, which the added thickness mostly repeats.", "note": "This is one small glass. Its step scatters from glass to glass by 0.6 to 1.2 V, depending on the layer, so only the mean of many is a prediction. A state's shares are as the DFT code divides it among the atoms, and another division would give other shares.", "zero_of_the_shifts": "The blank only adds HfO₂ to HfO₂, which should shift nothing, yet its vacuum step lies 0.26 ± 0.05 V from that of the stack with no layer, for an unknown cause. So the zero of these shifts is unsure by about that much, and those from the blank were mostly more negative than the measured ones. This layer's mean shift is negative from the blank and positive from the stack with no layer, so the calculation doesn't show which way it moves a threshold.", "threshold_shift_of_all_cells_V": {"mean": -0.148, "standard_error": 0.067, "cells": 127, "mean_from_the_stack_with_no_layer": 0.116}, "r2SCAN": {"vacuum_step_hafnia_less_silica_eV": -0.704, "slab_gap_eV": 2.925, "highest_filled_state_shares": {"O": 0.96, "Si": 0.0, "Hf": 0.04, "Ta": 0.0, "Mg": 0.0}, "lowest_empty_state_shares": {"O": 0.32, "Si": 0.01, "Hf": 0.01, "Ta": 0.66, "Mg": 0.0}, "threshold_shift_V": -1.087, "largest_force_left_eV_per_angstrom": 0.159, "dopants": {"Mg": {"effective_coordination_number": 4.02, "oxygen_bond_angstrom": 2.023, "share_of_its_oxygens_on_Si": 0.6, "share_of_its_oxygens_on_Hf": 0.3}, "Ta": {"effective_coordination_number": 4.68, "oxygen_bond_angstrom": 1.921, "share_of_its_oxygens_on_Si": 0.41, "share_of_its_oxygens_on_Hf": 0.44}}, "Si_O_Si_bridges": 41, "oxygens_on_one_Si": 14, "O_O_bonds": 0}, "structure_from_the_learned_potentials": {"cell_angstrom": [10.5, 10.5, 29.0], "elements": "O O Si O Si O Si O O O O Si O Si O O Si O O O O O O Si O O O O Si O O O Si Si Si O O Si O O Si O Si O O Si Si O O Si O Si Si O Si Si O O O O O O O O O O O Si O O Si Si Hf O O Hf O Hf Hf O O O O O O Hf O Hf O O O O O Hf Hf O Hf Hf O O Hf Hf O O Hf Hf Hf O O Hf O Hf O O O O O O Hf Hf O O O Hf O Hf O O O O O O O O O O O O Hf O O O Hf Hf O Ta O Mg Ta O Mg Ta O O O O O O O Ta O Ta O O O Ta O O O", "tags": "1110001100010010101011111100111101111010010011000101000010111001101101012222221122122222112122221221112112112121112222121212112111211111211211211111111111111111111111111", "positions_angstrom": [[5.561, 1.337, 12.543], [2.702, 5.743, 9.7], [2.029, 6.858, 10.603], [10.055, 2.446, 8.809], [4.059, 4.326, 5.859], [10.076, 6.903, 7.65], [6.11, 10.317, 12.342], [10.361, 3.141, 13.769], [9.13, 8.247, 5.772], [6.52, 6.773, 7.613], [8.006, 0.011, 5.704], [4.342, 8.744, 10.446], [5.602, 4.932, 5.793], [1.937, 6.441, 5.551], [0.994, 7.655, 9.604], [5.473, 0.71, 6.441], [7.224, 5.568, 11.869], [7.048, 4.171, 7.845], [6.775, 9.383, 13.527], [9.766, 10.467, 7.557], [9.353, 0.318, 9.985], [5.472, 7.941, 9.662], [3.627, 9.744, 9.397], [3.152, 0.778, 9.279], [4.807, 4.345, 9.43], [9.432, 1.118, 12.482], [3.003, 5.303, 5.013], [2.064, 6.485, 7.176], [9.478, 10.224, 15.963], [1.9, 6.444, 15.457], [2.086, 3.405, 9.187], [8.066, 6.947, 12.107], [3.913, 1.186, 6.285], [8.89, 10.471, 11.475], [6.418, 4.091, 9.395], [4.367, 3.573, 12.084], [3.191, 7.818, 11.115], [9.46, 9.825, 6.067], [7.229, 5.187, 10.294], [7.665, 1.368, 7.898], [1.809, 9.397, 5.808], [8.133, 7.857, 9.48], [6.841, 5.403, 6.79], [6.835, 9.361, 7.817], [7.288, 10.474, 11.277], [0.921, 2.422, 9.734], [6.793, 7.977, 8.672], [0.389, 10.054, 5.283], [3.007, 0.001, 5.576], [4.51, 4.902, 13.037], [3.948, 2.685, 5.566], [3.281, 4.462, 8.907], [1.074, 7.456, 8.011], [0.328, 6.162, 5.246], [9.141, 1.09, 8.573], [9.542, 6.713, 6.124], [4.098, 1.622, 10.297], [3.537, 4.511, 7.339], [6.433, 2.764, 10.387], [5.702, 5.796, 12.376], [0.937, 6.549, 11.746], [3.166, 1.264, 7.731], [1.465, 8.93, 7.371], [0.589, 2.798, 11.278], [2.603, 1.706, 15.486], [2.218, 7.992, 5.046], [4.78, 7.075, 15.584], [5.126, 2.348, 11.317], [8.254, 5.712, 6.01], [1.608, 0.947, 9.737], [6.946, 0.243, 6.947], [0.277, 2.0, 12.659], [9.889, 8.745, 23.55], [2.886, 2.248, 21.981], [8.134, 4.652, 23.977], [8.138, 0.838, 22.462], [9.884, 2.25, 21.978], [4.636, 0.838, 22.465], [3.517, 4.06, 18.785], [8.311, 0.995, 20.23], [2.886, 7.496, 21.965], [1.137, 9.89, 23.982], [4.426, 6.083, 20.242], [8.14, 9.894, 23.983], [9.888, 4.968, 22.162], [6.388, 8.747, 23.554], [6.386, 10.222, 22.172], [1.139, 6.083, 22.445], [4.938, 4.456, 14.522], [10.413, 2.262, 18.028], [4.634, 9.893, 23.987], [1.096, 6.313, 20.38], [9.892, 7.496, 21.962], [2.888, 3.501, 23.563], [6.387, 3.504, 23.558], [8.135, 2.208, 23.934], [2.854, 0.091, 19.576], [9.886, 3.502, 23.56], [9.889, 10.222, 22.166], [4.604, 0.857, 20.386], [4.828, 8.5, 16.898], [5.962, 5.589, 16.116], [4.639, 2.206, 23.938], [7.465, 2.242, 17.889], [6.262, 5.639, 19.403], [1.138, 0.837, 22.46], [10.051, 10.173, 19.385], [0.524, 0.276, 15.652], [1.137, 7.447, 23.92], [9.755, 6.805, 19.727], [1.138, 4.646, 23.978], [0.119, 2.99, 20.045], [1.43, 9.032, 19.961], [6.433, 9.419, 16.257], [6.387, 4.969, 22.157], [8.14, 7.454, 23.916], [6.383, 2.249, 21.978], [2.889, 4.966, 22.164], [2.733, 7.381, 19.83], [8.138, 6.087, 22.443], [1.834, 3.741, 19.89], [4.639, 4.65, 23.979], [5.504, 3.652, 19.536], [2.887, 8.744, 23.553], [0.99, 1.055, 20.319], [6.392, 1.711, 19.712], [1.133, 2.203, 23.935], [3.713, 8.884, 18.726], [10.436, 6.886, 17.871], [10.175, 4.495, 16.112], [6.389, 7.499, 21.964], [7.786, 4.056, 15.46], [7.962, 6.067, 20.323], [2.722, 5.988, 18.309], [7.503, 6.714, 14.776], [4.701, 4.336, 17.094], [4.641, 7.453, 23.916], [1.691, 8.668, 13.739], [8.716, 3.724, 17.402], [2.887, 10.221, 22.169], [7.334, 5.099, 17.736], [1.532, 0.12, 17.981], [4.638, 6.085, 22.443], [1.157, 5.622, 17.059], [5.908, 0.36, 18.318], [9.21, 4.543, 14.324], [5.498, 1.616, 15.674], [9.488, 7.594, 10.73], [8.132, 8.09, 13.747], [8.082, 4.509, 12.762], [4.202, 3.017, 15.665], [6.731, 0.768, 16.641], [4.868, 9.492, 11.769], [10.204, 6.204, 13.954], [3.418, 9.639, 15.627], [9.349, 9.046, 12.11], [9.059, 8.613, 19.757], [1.526, 1.039, 13.111], [8.421, 0.882, 15.599], [1.563, 6.788, 13.672], [9.315, 8.942, 14.967], [2.078, 10.398, 14.626], [5.738, 6.939, 17.921], [3.171, 1.909, 18.375], [2.09, 3.75, 17.157], [1.65, 1.819, 17.173], [3.093, 5.751, 13.081], [9.368, 9.983, 17.527], [9.628, 4.464, 19.082]]}, "structure_after_r2SCAN": {"cell_angstrom": [10.5, 10.5, 29.0], "elements": "O O Si O Si O Si O O O O Si O Si O O Si O O O O O O Si O O O O Si O O O Si Si Si O O Si O O Si O Si O O Si Si O O Si O Si Si O Si Si O O O O O O O O O O O Si O O Si Si Hf O O Hf O Hf Hf O O O O O O Hf O Hf O O O O O Hf Hf O Hf Hf O O Hf Hf O O Hf Hf Hf O O Hf O Hf O O O O O O Hf Hf O O O Hf O Hf O O O O O O O O O O O O Hf O O O Hf Hf O Ta O Mg Ta O Mg Ta O O O O O O O Ta O Ta O O O Ta O O O", "tags": "1110001100010010101011111100111101111010010011000101000010111001101101012222221122122222112122221221112112112121112222121212112111211111211211211111111111111111111111111", "positions_angstrom": [[5.528, 1.33, 12.538], [2.65, 5.73, 9.713], [1.997, 6.867, 10.605], [10.055, 2.446, 8.809], [4.059, 4.326, 5.859], [10.076, 6.903, 7.65], [6.11, 10.328, 12.321], [10.424, 3.169, 13.713], [9.13, 8.247, 5.772], [6.52, 6.773, 7.613], [8.006, 0.011, 5.704], [4.336, 8.738, 10.429], [5.602, 4.932, 5.793], [1.937, 6.441, 5.551], [0.992, 7.679, 9.594], [5.473, 0.71, 6.441], [7.185, 5.586, 11.873], [7.048, 4.171, 7.845], [6.782, 9.405, 13.504], [9.766, 10.467, 7.557], [9.358, 0.312, 9.98], [5.458, 7.93, 9.639], [3.64, 9.759, 9.387], [3.154, 0.786, 9.283], [4.787, 4.382, 9.434], [9.47, 1.128, 12.473], [3.003, 5.303, 5.013], [2.064, 6.485, 7.176], [9.448, 10.233, 16.019], [1.858, 6.463, 15.403], [2.077, 3.402, 9.144], [8.004, 6.974, 12.105], [3.913, 1.186, 6.285], [8.895, 10.486, 11.478], [6.394, 4.111, 9.399], [4.346, 3.582, 12.136], [3.172, 7.826, 11.091], [9.46, 9.825, 6.067], [7.185, 5.219, 10.291], [7.665, 1.368, 7.898], [1.809, 9.397, 5.808], [8.134, 7.862, 9.477], [6.841, 5.403, 6.79], [6.835, 9.361, 7.817], [7.296, 10.535, 11.274], [0.927, 2.423, 9.716], [6.793, 7.977, 8.672], [0.389, 10.054, 5.283], [3.007, 0.001, 5.576], [4.443, 4.942, 13.055], [3.948, 2.685, 5.566], [3.263, 4.476, 8.904], [1.074, 7.456, 8.011], [0.328, 6.162, 5.246], [9.141, 1.09, 8.573], [9.542, 6.713, 6.124], [4.073, 1.658, 10.299], [3.537, 4.511, 7.339], [6.397, 2.792, 10.401], [5.666, 5.796, 12.397], [0.865, 6.582, 11.722], [3.166, 1.264, 7.731], [1.465, 8.93, 7.371], [0.603, 2.82, 11.249], [2.527, 1.767, 15.479], [2.218, 7.992, 5.046], [4.665, 7.248, 15.662], [5.096, 2.367, 11.34], [8.254, 5.712, 6.01], [1.606, 0.945, 9.729], [6.946, 0.243, 6.947], [0.319, 2.007, 12.625], [9.766, 8.574, 23.496], [2.762, 2.077, 21.927], [8.011, 4.481, 23.922], [8.015, 0.666, 22.407], [9.76, 2.079, 21.924], [4.513, 0.666, 22.41], [3.446, 4.136, 18.875], [8.155, 0.801, 20.196], [2.763, 7.324, 21.91], [1.014, 9.718, 23.928], [4.271, 5.869, 20.134], [8.017, 9.723, 23.928], [9.764, 4.797, 22.108], [6.265, 8.575, 23.5], [6.263, 10.051, 22.118], [1.016, 5.912, 22.39], [4.809, 4.596, 14.59], [10.4, 2.27, 17.947], [4.511, 9.722, 23.933], [0.966, 6.24, 20.337], [9.769, 7.325, 21.908], [2.765, 3.33, 23.508], [6.264, 3.333, 23.503], [8.012, 2.037, 23.879], [2.741, 0.066, 19.524], [9.762, 3.331, 23.506], [9.766, 10.051, 22.112], [4.522, 0.711, 20.346], [4.814, 8.669, 16.985], [5.861, 5.783, 16.108], [4.515, 2.035, 23.884], [7.391, 2.208, 17.911], [6.168, 5.576, 19.262], [1.014, 0.666, 22.406], [9.796, 9.993, 19.529], [0.457, 0.247, 15.571], [1.014, 7.276, 23.866], [9.623, 6.599, 19.639], [1.014, 4.475, 23.924], [0.004, 2.907, 20.003], [1.267, 8.981, 19.858], [6.386, 9.532, 16.161], [6.264, 4.798, 22.102], [8.017, 7.282, 23.861], [6.259, 2.077, 21.923], [2.766, 4.795, 22.11], [2.584, 7.354, 19.801], [8.015, 5.915, 22.388], [1.662, 3.738, 19.852], [4.516, 4.479, 23.924], [5.441, 3.541, 19.525], [2.764, 8.573, 23.498], [0.846, 0.954, 20.227], [6.23, 1.629, 19.684], [1.01, 2.032, 23.88], [3.652, 8.838, 18.799], [10.327, 6.763, 17.808], [10.161, 4.452, 16.067], [6.266, 7.328, 21.909], [7.828, 3.945, 15.363], [7.819, 5.88, 20.278], [2.591, 6.033, 18.276], [7.375, 6.74, 14.776], [4.702, 4.55, 17.254], [4.518, 7.282, 23.861], [1.644, 8.709, 13.739], [8.642, 3.672, 17.314], [2.764, 10.05, 22.114], [7.312, 5.108, 17.628], [1.797, 0.098, 17.755], [4.514, 5.914, 22.389], [1.123, 5.6, 16.974], [5.676, 0.378, 18.171], [9.227, 4.517, 14.275], [5.412, 1.832, 15.642], [9.466, 7.598, 10.761], [8.109, 8.091, 13.768], [8.079, 4.528, 12.724], [4.058, 3.213, 15.808], [6.61, 0.883, 16.564], [4.888, 9.483, 11.738], [10.106, 6.287, 13.949], [3.433, 9.725, 15.591], [9.325, 9.058, 12.125], [8.842, 8.388, 19.683], [1.585, 1.074, 13.061], [8.398, 0.917, 15.688], [1.497, 6.851, 13.641], [9.205, 8.936, 15.059], [2.066, 10.466, 14.629], [5.779, 7.071, 17.918], [3.093, 2.006, 18.498], [2.207, 3.796, 17.075], [1.652, 1.863, 17.2], [3.023, 5.779, 13.023], [9.46, 9.988, 17.59], [9.491, 4.371, 19.042]]}, "run_times": ["melt and quench of 2 cells with the learned potential PET-MAD, 64 runs (169 atoms): 2,224 to 4,476 s each on 4 vCPUs (AMD EPYC, Intel Xeon).", "r²SCAN relaxation, 128 runs (169 atoms): 119 to 1,225 s each on 16 vCPUs (AMD EPYC, Intel Xeon).", "HSE06 single point, 4 runs (169 atoms): 440 to 830 s each on 16 vCPUs (AMD EPYC, Intel Xeon)."]}